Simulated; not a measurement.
{"formula": "PmBr2Cl", "space_group": "Cmcm", "property": "relaxed structure and formation energy", "method": {"name": "r²SCAN+rVV10", "program": "our DFT code", "known_error": "On layered crystals in our tests, it missed measured formation enthalpies by 0.08 eV per atom and volumes by 1.9% on average. Its competing phases and elements may have used any of our builds. Put on one zero, their energies agreed within 0.13 meV per atom in nine of ten, but about one magnetic run in fifty ended in another state."}, "notes": ["A learned potential took the relaxation's first steps, and DFT finished it. No distortion of lower symmetry was looked for, except any that an order of spins or orbitals brings, so the crystal may be unstable against one.", "The hull is built from a list of measured and predicted phases of these elements, in the same method. Most of those were relaxed by a learned potential and then loosely by DFT, which in a few left the potential's cell as it was.", "The density takes Pm's mass number as 145.", "The formation energy is relative to double hcp Pm, solid Br₂ and Cl₂ molecules.", "Our list of phases has no other structure of this formula, so none was compared.", "Pm is calculated as trivalent, with its 4f electrons held in the core, so their moment and levels are left out. Its PAW file is pslibrary's, regenerated with an added f projector that was set by agreement with VASP.", "Holding 4f in the core leaves false steps in formation energy from one lanthanide to the next. The energy above the hull mostly cancels these steps. A frozen 4f shell overstates the lanthanides' contraction. In our r²SCAN tests against measured cells, insulators' volumes were typically 2% too large with Pr or Nd and 1 to 2% too small with Dy to Tm, against 0.5% too large with Y, La or Lu.", "Promethium has no stable isotope, so this crystal is radioactive.", "The gap in r²SCAN+rVV10 is usually too narrow, but the 4f levels that are left out, above all Pr's and Tb's, can really lie inside a wide gap, and make the real one narrower still."], "structure": {"cell": {"a": 4.009, "b": 12.466, "c": 9.059}, "sites": [["Pm", "4c", 0, 0.2412, 0.25], ["Br", "8f", 0, 0.141, 0.5641], ["Cl", "4c", 0, 0.5918, 0.25]], "relaxed_in": "r²SCAN+rVV10", "before_relaxation": {"source": "a calculated one from the Alexandria database", "space_group": "Cmcm", "cell": {"a": 4.037, "b": 14.323, "c": 9.167}, "sites": [["Pm", "4c", 0, 0.2422, 0.25], ["Br", "8f", 0, 0.1536, 0.5652], ["Cl", "4c", 0, 0.6133, 0.25]]}}, "values": {"formation_energy_eV_per_atom": -2.357, "energy_above_hull_meV_per_atom": 10, "band_gap_eV": 3.42, "gap_is_direct": false, "least_direct_gap_eV": 3.6, "density_g_per_cm3": 4.99, "volume_Å3_per_atom": 28.3, "magnetic_order_without_4f_moments": "none", "dimensions_of_bonding": 2, "is_polar": false, "nearest_neighbours_Å": {"Pm–Cl": 2.74, "Pm–Br": 3.0}, "neighbours": {"Pm": "2 Cl at 2.74 Å and 6 Br (4 at 3.00 and 2 at 3.11 Å)", "Br": "3 Pm (2 at 3.00 and 1 at 3.11 Å)", "Cl": "2 Pm at 2.74 Å (94° apart)"}, "lowest_mixture_of_other_formulas": [{"formula": "PmBr3", "space_group": "Cmcm", "share_of_atoms": 0.667, "formation_energy_eV_per_atom": -2.172, "structure_is_by_analogy": true}, {"formula": "PmCl3", "space_group": "P6_3/m", "share_of_atoms": 0.333, "formation_energy_eV_per_atom": -2.756, "structure_is_by_analogy": true}], "energy_above_that_mixture_meV_per_atom": 10}, "notes_on_the_results": {"notes": ["Through its 6 Br and 2 Cl, Pm shares faces with 2 Pm, and edges with 4 Pm.", "The strongest bonds, judged by their lengths, form layers, and the shortest contact between those is Br–Br at 3.70 Å.", "No moments survive from a start with parallel spins.", "The band gap is indirect, from Γ to the zone-boundary point k = (0, 1, 0). The least direct gap lies at the zone-boundary point k = (0, 1, 0). Here k is in the reciprocal axes of the conventional cell."]}, "run_times": {"relaxation_and_ground_state": ["The learned potential PET-OMat, first guess at the structure, which DFT may not use (8 atoms): 9 s on 4 vCPUs (AMD EPYC).", "Our DFT code, r²SCAN+rVV10 single point (8 atoms, 40 k-points, spin-polarised): 11 s on 4 vCPUs (AMD EPYC).", "Our DFT code, r²SCAN+rVV10 relaxation, 2 runs (8 atoms): 7 s (48 k-points, 2 steps) and 18 s (40 k-points, 8 steps) on 4 vCPUs.", "Our DFT code, r²SCAN+rVV10 relaxation (8 atoms, 162 k-points, 2 steps): 8 s on 16 vCPUs (Intel Xeon).", "Our DFT code, r²SCAN+rVV10 single point with band energies, 2 runs (8 atoms, 48 k-points): 7 s (bands at 8 k-points) and 13 s (bands at 63 k-points) on 4 vCPUs (Intel Xeon).", "Together these used 6.5 vCPU-minutes."]}}